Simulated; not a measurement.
{"formula": "WMoTe2Se2", "space_group": "P3m1", "property": "band gap under pressure", "method": {"name": "r²SCAN+rVV10, from cells of slightly less and more volume with the shape and atoms relaxed, at 0 K", "program": "dft", "known_error": "In our tests of r²SCAN on nine mostly stiff crystals without moments, the gap's dE/d ln V was on average 1.0 eV from the measured one and its dE/dP 7 meV per GPa, though a soft crystal's error per GPa can be many times that."}, "notes": ["Its molecules, chains or layers are only weakly bound to one another, so the modulus, and any slope per GPa, is rough.", "The remaining notes are on the crystal's structure and ground state.", "The ground state's two gaps alone don't show whether spin–orbit coupling has inverted the bands.", "With spin–orbit coupling a gap in r²SCAN+rVV10 is usually too narrow, unless the bands are inverted, so it needn't be nearer the real one than the gap without."], "caution": "Some of these results are doubtful; see the notes after them.", "values": {"gap_slope_with_pressure_meV_per_GPa": 51.8, "gap_slope_with_log_volume_eV": -1.91, "least_direct_gap_slope_with_log_volume_eV": -1.91, "hydrostatic_bulk_modulus_GPa": 36.8}, "structure": {"cell": {"a": 3.415, "c": 27.367}, "sites": [["W", "1a", 0, 0, 0], ["W", "1a", 0, 0, 0.4855], ["Mo", "1b", "1/3", "2/3", 0.2361], ["Mo", "1b", "1/3", "2/3", 0.7497], ["Te", "1a", 0, 0, 0.6823], ["Te", "1a", 0, 0, 0.817], ["Te", "1b", "1/3", "2/3", 0.4179], ["Te", "1b", "1/3", "2/3", 0.5531], ["Se", "1a", 0, 0, 0.1769], ["Se", "1a", 0, 0, 0.2954], ["Se", "1b", "1/3", "2/3", 0.0594], ["Se", "1b", "1/3", "2/3", 0.9406]], "relaxed_in": "r²SCAN+rVV10", "starting_structure": "a calculated one from the Alexandria database"}, "ground_state": {"method": "r²SCAN+rVV10", "program": "dft", "energy_above_hull_meV_per_atom": 53, "band_gap_eV": 0.4, "band_gap_with_spin_orbit_eV": 0.19, "magnetic_order": "none"}, "notes_on_the_results": {"notes": ["With 2% less and more volume (steps of 0.02 in ln V), and the shape and atoms relaxed, the pressure changes by +0.82 and −0.65 GPa, which is a bulk modulus of 36.8 GPa. Each 1% of volume changes a by 0.14% and c by 0.71%.", "The r²SCAN+rVV10 gap changes by +38 meV when squeezed and by −39 meV when stretched, so dE/d ln V is −1.91 eV and dE/dP is 51.8 meV per GPa.", "The gap stays direct, so the least direct gap has nearly the same slope.", "Spin–orbit coupling more than halves the gap in r²SCAN+rVV10, so these values, which leave it out, may be far off.", "The remaining notes are on the crystal's structure and ground state.", "Another structure of this formula, one from the Materials Project in space group P-3m1, lies 19 meV per atom below the crystal.", "In r²SCAN+rVV10, a gap as narrow as this crystal's is often half the real one, or less."]}, "run_times": {"this_property": ["r²SCAN+rVV10 relaxation in a fixed cell, 7 runs (12 atoms, 144 k-points): from 8 s (3 steps) to 30 s (5 steps) on 16 vCPUs, summing to 1.8 min.", "r²SCAN+rVV10 single point with band energies, 3 runs (12 atoms, 144 k-points, bands at 27 k-points): 5 to 18 s each on 16 vCPUs, summing to 40 s.", "Together these used 39 vCPU-minutes."]}}